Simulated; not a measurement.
{"formula": "BaS2", "space_group": "C2/c", "property": "Seebeck coefficient against doping and temperature", "of": {"carriers": "holes"}, "method": {"name": "Boltzmann equation at a constant relaxation time, on HSE06's bands with spin–orbit coupling, as our own script fitted them to its levels and r²SCAN's", "program": "The DFT code and BoltzTraP2 26.3.1"}, "notes": ["BoltzTraP2 interpolated the bands from 639 k-points that symmetry leaves distinct, and misses further points near the edges by about 1 meV.", "Each mass is that of one parabolic band with as many holes and the same conductivity or Seebeck coefficient.", "The values without an axis are for grains of all orientations side by side. In so low a symmetry the axes are the conductivity's principal ones, which are found anew at each doping and temperature.", "While one sign of carrier conducts, the coefficient depends on how the relaxation time changes with energy, and not on its length. The second set of values has scattering in proportion to the density of states, which in doped crystals missed measurements by more, nearly always falling short, and sometimes had the wrong sign.", "Doping only moves the Fermi level in the static crystal's bands, which is crude at 10²¹ per cm³. Phonon drag and polarons are left out, and whether the crystal can be so doped or so heated isn't calculated.", "The remaining notes are on the crystal's structure and ground state.", "The gap in r²SCAN+rVV10 is typically 20 to 30% too narrow, by our tests."], "caution": "Some of these results are doubtful; see the notes after them.", "values": {"net_doping_per_cm3": [1e+18, 1e+19, 1e+20, 1e+21], "seebeck_coefficient_microvolt_per_K": {"300 K": [670, 472, 277, 107], "600 K": [757, 559, 362, 174], "900 K": [802, 604, 406, 212]}, "seebeck_coefficient_with_scattering_by_density_of_states_microvolt_per_K": {"300 K": [618, 420, 227, 67], "600 K": [705, 506, 310, 125], "900 K": [754, 556, 358, 167]}, "seebeck_coefficient_by_axis_microvolt_per_K": {"best conducting": {"300 K": [664, 466, 271, 97], "600 K": [748, 550, 353, 166], "900 K": [795, 597, 399, 206]}, "second": {"300 K": [690, 492, 297, 123], "600 K": [771, 573, 375, 183], "900 K": [810, 612, 414, 218]}, "third": {"300 K": [664, 466, 273, 127], "600 K": [776, 577, 381, 197], "900 K": [822, 624, 426, 231]}}, "conductivity_over_relaxation_time_1e18_per_ohm_m_s": {"300 K": [0.016, 0.16, 1.6, 14], "600 K": [0.013, 0.13, 1.3, 12], "900 K": [0.011, 0.11, 1.0, 9.7]}, "conductivity_over_relaxation_time_by_axis_1e18_per_ohm_m_s": {"best conducting": {"300 K": [0.033, 0.33, 3.2, 26], "600 K": [0.025, 0.25, 2.4, 22], "900 K": [0.02, 0.2, 1.9, 18]}, "second": {"300 K": [0.011, 0.11, 1.1, 11], "600 K": [0.01, 0.1, 1.0, 9.9], "900 K": [0.0089, 0.089, 0.89, 8.4]}, "third": {"300 K": [0.0041, 0.041, 0.4, 3.3], "600 K": [0.0035, 0.035, 0.35, 3.3], "900 K": [0.0031, 0.031, 0.31, 3.0]}}, "fermi_level_below_the_valence_band_top_eV": {"300 K": [-0.14, -0.08, -0.02, 0.07], "600 K": [-0.34, -0.22, -0.1, 0.04], "900 K": [-0.56, -0.38, -0.2, -0.01]}, "conductivity_mass_in_electron_masses": {"300 K": [1.8, 1.8, 1.8, 2.1], "600 K": [2.2, 2.2, 2.2, 2.4], "900 K": [2.7, 2.7, 2.7, 2.9]}, "seebeck_mass_in_electron_masses": {"300 K": [3.9, 3.9, 3.9, 3.9], "600 K": [3.9, 3.9, 3.8, 3.8], "900 K": [3.6, 3.6, 3.6, 3.5]}, "highest_power_factor_over_relaxation_time_1e10_W_per_m_K2_s": {"300 K": 17, "600 K": 35, "900 K": 44}, "doping_at_that_power_factor_per_cm3": {"300 K": 5e+20, "600 K": 1e+21, "900 K": 1e+21}, "seebeck_coefficient_at_that_power_factor_microvolt_per_K": {"300 K": 154, "600 K": 174, "900 K": 212}, "gap_of_these_bands_eV": 2.7}, "structure": {"cell": {"a": 9.302, "b": 4.739, "c": 9.03, "beta": 118.32}, "sites": [["Ba", "4e", 0, 0.1437, 0.25], ["S", "8f", 0.1612, 0.353, 0.0221]], "relaxed_in": "r²SCAN+rVV10", "starting_structure": "a measured one from the Crystallography Open Database"}, "ground_state": {"method": "r²SCAN+rVV10", "program": "dft", "energy_above_hull_meV_per_atom": 6, "magnetic_order": "none"}, "notes_on_the_results": {"notes": ["The bands are r²SCAN's, corrected by a fit to HSE06's own levels at 60 k-points. Near the edges the fit misses a point that is left out of it by about 5 meV, on average.", "The bands have a gap of 2.70 eV, against a gap of 1.93 eV in r²SCAN with spin–orbit coupling.", "Within 0.3 eV of their top, the valence bands have maxima at the zone-boundary point k = (0.5, 0.5, −0.5) (2 valleys), at Γ (one valley, 0.12 eV lower) and at the zone-boundary point k = (0.5, 0.5, −0.5) (2 valleys, 0.17 eV lower). Here k is in the reciprocal axes of the conventional cell. Valleys with a barrier of under 15 meV between them count as one.", "The highest power factor is sought among the dopings of 10¹⁷ to 10²¹ per cm³ that give the coefficient the carriers' own sign, and leave the Fermi level within 0.5 eV of the gap. At 600 and 900 K it is still rising at one of those limits.", "The remaining notes are on the crystal's structure and ground state.", "Learned potentials relaxed some other structures of this formula and put them higher, and DFT didn't calculate them, so one may still be lower."], "on_the_method": {"known_error": "In our only tests with gaps over 1 eV in r²SCAN, on three oxides and TiCoSb, whose gaps reach 2.2 eV, it fell short of all 14 measured coefficients, typically by a third."}}, "run_times": {"this_property": ["r²SCAN single point, 2 runs (6 atoms): 5 s (64 k-points) and 9 s (240 k-points) on 4 vCPUs (AMD EPYC).", "r²SCAN single point with band energies, 2 runs (6 atoms, 64 k-points): 6 s (bands at 20 k-points) and 10 s (bands at 103 k-points) on 4 vCPUs (AMD EPYC).", "r²SCAN+SOC single point with band energies, 9 runs (6 atoms, 64 k-points): from 6 s (bands at 26 k-points) to 24 s (bands at 149 k-points) on 16 vCPUs (AMD EPYC), summing to 2.1 min.", "r²SCAN+SOC single point with band energies (6 atoms, 64 k-points, bands at 5 k-points): 8 s on 4 vCPUs (AMD EPYC).", "Gaussian-process model of a hybrid's correction to the bands, 3 runs: 2 to 3 s each on 4 vCPUs (Intel Xeon), summing to 7 s.", "HSE06+SOC single point with band energies, 2 runs (6 atoms, 30 k-points, light settings): 49 s (bands at 20 k-points) and 92 s (bands at 28 k-points) on 16 vCPUs (AMD EPYC).", "BoltzTraP2, band interpolation and Boltzmann transport (6 atoms, 6 bands, 639 irreducible k-points): 26 s on 4 vCPUs (Intel Xeon).", "BoltzTraP2, band interpolation and search for valleys (6 atoms, 6 bands, 639 irreducible k-points): 24 s on 4 vCPUs (Intel Xeon).", "Together these used 77 vCPU-minutes."]}}